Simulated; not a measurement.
{"formula": "Sc4NS2", "space_group": "Cmmm", "property": "plasma frequency and Fermi velocity", "method": {"name": "r²SCAN", "program": "The DFT code and BoltzTraP2 26.3.1", "known_error": "In our tests on 28 metals, its plasma frequencies missed the measured ones by 13% in the median and were mostly too high, most of all in the magnets Fe and FeSn, at 1.7 and 2.6 times the measured."}, "notes": ["BoltzTraP2 interpolated the bands from 1810 irreducible k-points. The sums over the Fermi surface are at 300 K, without spin–orbit coupling. The plasma frequency is Drude's, unscreened. All electrons are taken to have one mean free path λ, which isn't calculated. Correlations that make electrons heavier are left out."], "values": {"plasma_frequency_eV": 3.01, "rms_fermi_velocity_1e5_m_per_s": 3.88, "resistivity_times_mean_free_path_1e-16_ohm_m2": 23.7, "lowest_plasma_frequency_eV": 1.93, "highest_plasma_frequency_eV": 3.97, "resistivity_times_mean_free_path_along_best_axis_1e-16_ohm_m2": 14.6, "resistivity_times_mean_free_path_along_worst_axis_1e-16_ohm_m2": 52.8}, "structure": {"cell": {"a": 7.158, "b": 9.961, "c": 3.492}, "sites": [["Sc", "4g", 0.2849, 0, 0], ["Sc", "4j", 0, 0.2774, 0.5], ["N", "2c", 0.5, 0, 0.5], ["S", "4e", 0.25, 0.25, 0]], "relaxed_in": "r²SCAN", "starting_structure": "a calculated one from the Alexandria database"}, "ground_state": {"method": "r²SCAN", "program": "dft", "energy_above_hull_meV_per_atom": 89, "magnetic_order": "none"}, "notes_on_the_results": {"notes": ["The plasma frequency is 3.97 eV along c, 2.76 along b and 1.93 along a, with a root mean square of 3.01. On their own k-mesh, these sums have 0.41 states per eV and atom at the Fermi level.", "The resistivity times λ is 14.6 × 10⁻¹⁶ Ω m² along c, 25.7 along b and 52.8 along a, with a harmonic mean of 23.7."]}, "run_times": {"this_property": ["r²SCAN single point with band energies (7 atoms, 336 k-points, bands at 112 k-points): 24 s on 4 vCPUs (Intel Xeon).", "r²SCAN single point with band energies, 6 runs (7 atoms, 336 k-points): from 4 s (bands at 275 k-points) to 21 s (bands at 1,810 k-points) on 16 vCPUs, summing to 58 s.", "BoltzTraP2, band interpolation and Boltzmann transport, 4 runs (7 atoms, 5 bands): from 4 s (112 irreducible k-points) to 18 s (1,810 irreducible k-points) on 4 vCPUs (AMD EPYC), summing to 31 s.", "Together these used 19 vCPU-minutes."]}}